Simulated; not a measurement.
{"formula": "K2NbBrCl6", "space_group": "P1", "property": "spin–orbit splittings at the band edges", "method": {"name": "r²SCAN with spin–orbit coupling", "program": "dft", "known_error": "In our tests on 11 semiconductors with no atom heavier than tellurium, r²SCAN's split-off energies were typically 5% under the measured ones (in Carrier and Wei, arXiv:cond-mat/0403409), while its gaps are usually too narrow, and its spin splittings have had only one test against measurement (Sakano et al., arXiv:1205.3005)."}, "notes": ["The bands, and so the gap, were made self-consistent with spin–orbit coupling, with no atom moved.", "Coordinates of k are in the reciprocal axes of the conventional cell."], "caution": "Some of these results are doubtful; see the notes after them.", "structure": {"cell": {"a": 6.526, "b": 6.917, "c": 8.659, "alpha": 75.76, "beta": 83.64, "gamma": 62.28}, "sites": [["K", "1a", 0, 0, 0], ["K", "1a", 0.3999, 0.3556, 0.6245], ["Nb", "1a", 0.306, 0.3188, 0.1393], ["Br", "1a", 0.9357, 0.2633, 0.6489], ["Cl", "1a", 0.1166, 0.5915, 0.2948], ["Cl", "1a", 0.2203, 0.0575, 0.3166], ["Cl", "1a", 0.422, 0.5556, 0.9372], ["Cl", "1a", 0.4954, 0.0423, 0.9767], ["Cl", "1a", 0.6518, 0.1974, 0.2791], ["Cl", "1a", 0.9609, 0.4766, 0.9956]], "relaxed_in": "r²SCAN+rVV10", "starting_structure": "a calculated one from the Alexandria database"}, "values": {"r²SCAN_gap_without_the_coupling_eV": 1.07, "r²SCAN_gap_with_the_coupling_eV": 0.99, "valence_top_at": "near k = (0.02, 0.04, −0.02)", "conduction_bottom_at": "near k = (0.02, 0.04, −0.02)", "valence_spin_splitting_meV": 5, "valence_spin_splitting_coefficient_α_eV_Å": 0.06, "conduction_spin_splitting_meV": 4, "conduction_spin_splitting_coefficient_α_eV_Å": 0.08}, "ground_state": {"method": "r²SCAN+rVV10", "program": "dft", "energy_above_hull_meV_per_atom": 80, "magnetic_order": "none"}, "notes_on_the_results": {"notes": ["Without the coupling, the valence edge at Γ has three levels within 332 meV. With it, the second pair of levels there lies 218 meV lower than the first, and the third 592 meV lower. The closest fit to one threefold level has a split-off energy of 427 meV. That doesn't count as a value, since levels so far apart may be unrelated, and fit by chance.", "Without the coupling, the conduction edge at Γ has three levels within 135 meV. With it, the second pair of levels there lies 96 meV higher than the first, and the third 190 meV higher. The closest fit to one threefold level has a split-off energy of 109 meV, with the reverse of the coupling's sign in p orbitals. That doesn't count as a value, since unrelated levels can fit an energy so far under their spread by chance.", "Spins at the valence edge: the band's two branches lie 5.1 meV apart. The edge lies 0.086 Å⁻¹ from Γ, where time reversal makes them meet, and 1.1 meV higher than the band there. Near Γ they part by 2αk, with a linear coefficient α of 0.06 eV Å roughly along [0 1 −3], under 0.05 along [1 0 0], and next to nothing at right angles to both. The spins mix Rashba's pattern with Dresselhaus's. Their component along any one axis makes up at most 84% of their squared length, with each direction of k weighted by its splitting squared. But the spin–orbit field that splits the branches keeps less to one axis than the spins do, since they follow it more fully along some axes than along others. The field's share, which is the largest α² over the sum of α² along α's three principal axes, is 78%, and counts as the overall share. Rashba's pattern makes up 74% of the spins' squared length, with the same weights.", "Spins at the conduction edge: the band's two branches lie 4.3 meV apart. The edge lies 0.046 Å⁻¹ from Γ, where time reversal makes them meet, and under 1 meV lower than the band there. Near Γ they part by 2αk, with a linear coefficient α of 0.08 eV Å roughly along [1 0 0], 0.06 roughly along [0 0 1], and next to nothing at right angles to both. The spins mix Rashba's pattern with a radial one. Their component along any one axis makes up at most 61% of their squared length, with each direction of k weighted by its splitting squared. Rashba's pattern makes up 32% of the spins' squared length, with the same weights.", "The remaining notes are on the crystal's structure and ground state.", "The crystal's relaxation moved far from the starting structure.", "Started from a learned potential's guess instead, DFT relaxes the crystal into another form, with space group P1 and 32.42 Å³ per atom, which is 9 meV per atom lower, and which the energy above the hull doesn't count.", "At its size, the gap in r²SCAN+rVV10 is typically 20 to 40% too narrow, by our tests, and can be under half the real one."]}, "run_times": {"this_property": ["r²SCAN single point (10 atoms, 32 k-points): 23 s on 4 vCPUs (Intel Xeon).", "r²SCAN single point (10 atoms, 140 k-points): 17 s on 16 vCPUs (Intel Xeon).", "r²SCAN single point with band energies (10 atoms, 32 k-points, bands at 116 k-points): 17 s on 16 vCPUs (Intel Xeon).", "r²SCAN single point with band energies (10 atoms, 32 k-points, bands at 29 k-points): 20 s on 4 vCPUs (Intel Xeon).", "r²SCAN+SOC single point with band energies (10 atoms, 32 k-points, with a search for the band edges over many further k-points): 78 s on 16 vCPUs (Intel Xeon).", "Together these used 33 vCPU-minutes."]}}